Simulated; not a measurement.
{"material": "amorphous SiO₂/largely crystalline HfO₂ with an oxide layer of 75% Pr and 25% P", "family": "dipole layers between amorphous silica and largely crystalline hafnia", "design": {"dopant": "Pr", "codopant": "P", "share": 25}, "added_cations_1e14_per_cm2": {"P": 1.81, "Pr": 5.44}, "method": "Learned potentials made this structure. NEP89 quenched the two films, and PET-MAD relaxed them, and then, with every mass set to 25 u, melted the middle of the stack at 5000 K, held it at 3200 K for 4.5 ps, cooled it to 1400 K in 9 ps and then to 100 K, and relaxed it. r²SCAN in our DFT code at 500 eV (PAW, Γ point, dipole correction) then relaxed it for up to 12 steps, towards 0.12 eV/Å. Atoms tagged 0 stayed where the potentials put them, and those tagged 2 moved as one body. The undoped stacks' and crystalline oxides' values were calculated beforehand in our DFT code, with the same PAW files. A threshold shift is the vacuum step of a blank, which is the same stack with a layer of HfO₂, less this stack's. The learned potential is poor for open 4f shells, so it melted La in place of Pr, and only the DFT relaxation tells the two apart. There Pr is trivalent, with its 4f electrons held in the core, so their levels are left out of the gap. In trials with P alone, no chain of bonds joined the silica to the hafnia in 3 of 16 cells. The shift of such a cell is that of two separate faces with the oxide between them, and not of a bonded gate stack.", "check_against_measurements": "This method missed its check: for six elements, differences between mean shifts were 0.32 V off, where 0.25 was allowed and predicting no change gives 0.44. That supports a large change's direction, and not its size. The other quantities are unchecked. No measured shift was compared for P. No measured shift was compared for Pr.", "limits": "There is no silicon channel, gate metal or fixed charge, and the layer was put at the interface by hand. The potentials have no explicit long-range electrostatics. PET-MAD's energies favour large dipoles more than r²SCAN's do, so it probably exaggerates differences between layers. The slab's free faces can set its gap. The melt's height is fixed by an assumed volume for each oxide, which the added thickness mostly repeats.", "note": "This is one small glass. Its step scatters from glass to glass by 0.6 to 1.2 V, depending on the layer, so only the mean of many is a prediction. A state's shares are as our DFT code divides it among the atoms, and another division would give other shares.", "caution": "Some of these results are doubtful; see the notes after them.", "zero_of_the_shifts": "The blank only adds HfO₂ to HfO₂, which should shift nothing, yet its vacuum step lies 0.26 ± 0.05 V from that of the stack with no layer, for an unknown cause. So the zero of these shifts is unsure by about that much, and those from the blank were mostly more negative than the measured ones.", "threshold_shift_of_all_cells_V": {"mean": -0.484, "standard_error": 0.085, "cells": 127, "mean_from_the_stack_with_no_layer": -0.223}, "r2SCAN": {"vacuum_step_hafnia_less_silica_eV": -1.235, "slab_gap_eV": 4.13, "highest_filled_state_shares": {"O": 0.95, "Si": 0.0, "Hf": 0.03, "Pr": 0.02, "P": 0.0}, "lowest_empty_state_shares": {"O": 0.43, "Si": 0.01, "Hf": 0.09, "Pr": 0.47, "P": 0.01}, "threshold_shift_V": -0.391, "largest_force_left_eV_per_angstrom": 0.113, "dopants": {"P": {"effective_coordination_number": 3.98, "oxygen_bond_angstrom": 1.543, "share_of_its_oxygens_on_Si": 0.0, "share_of_its_oxygens_on_Hf": 0.38}, "Pr": {"effective_coordination_number": 6.06, "oxygen_bond_angstrom": 2.448, "share_of_its_oxygens_on_Si": 0.46, "share_of_its_oxygens_on_Hf": 0.43}}, "Si_O_Si_bridges": 43, "oxygens_on_one_Si": 10, "O_O_bonds": 0}, "structure_from_the_learned_potentials": {"cell_angstrom": [10.5, 10.5, 30.0], "elements": "O Si O O O O O O O O O O O Si Si Si O O Si Si O O O O Si Si O Si Si O Si O Si O O O O Si O Si Si O O O Si O O O O O Si O O O O O O O Si O Si O Si O O Si Si Si Si O O O O Hf O O O Hf O O O Hf O O Hf O O Hf Hf O O Hf O O O O Hf O O O O Hf Hf O Hf O Hf Hf O Hf O O O Hf O O Hf O O Hf O O O Hf Hf O Hf O O O O Hf Hf O O Hf O O O O O Hf O O Pr Pr O O O P O O O O Pr O Pr O Pr P Pr O O O O O", "tags": "1001100011101111001100100000111001101100011111010110100111100001110011001211212221112211222111111221212222212112122211212211211122122112211122211111111111111111111111", "positions_angstrom": [[7.992, 2.898, 12.238], [8.002, 7.991, 6.197], [7.133, 3.147, 7.568], [8.293, 6.265, 9.389], [2.529, 8.254, 9.584], [8.863, 3.274, 5.66], [6.727, 7.056, 5.81], [1.797, 2.548, 8.647], [8.339, 9.265, 12.673], [1.558, 3.848, 15.189], [6.089, 6.472, 10.478], [3.029, 1.208, 6.733], [0.349, 9.599, 12.065], [8.731, 2.293, 13.575], [0.293, 4.477, 14.375], [2.288, 4.475, 16.535], [7.755, 9.486, 5.535], [6.931, 1.698, 5.311], [5.028, 7.27, 11.331], [3.432, 0.54, 12.222], [6.109, 5.636, 7.943], [7.339, 0.576, 7.671], [1.19, 6.243, 10.717], [2.779, 5.827, 8.548], [5.842, 5.8, 6.356], [6.678, 1.872, 8.438], [9.803, 2.257, 8.116], [6.895, 0.259, 6.112], [3.682, 9.374, 9.77], [0.641, 4.834, 12.827], [0.846, 6.361, 12.3], [10.271, 7.116, 8.328], [10.006, 3.238, 6.797], [1.97, 1.151, 12.627], [5.382, 7.475, 12.859], [5.298, 10.439, 6.115], [7.11, 4.186, 10.086], [8.137, 3.076, 10.639], [10.113, 4.796, 7.243], [2.876, 5.554, 6.949], [8.895, 7.682, 8.986], [7.381, 1.785, 9.915], [9.505, 3.46, 14.429], [3.171, 0.122, 10.63], [9.499, 8.69, 11.773], [10.352, 5.873, 15.078], [8.03, 8.326, 7.781], [3.654, 6.45, 11.055], [1.516, 6.285, 6.364], [1.769, 7.203, 13.342], [0.549, 0.724, 11.999], [4.183, 9.732, 8.28], [9.736, 3.316, 10.302], [0.881, 2.665, 6.148], [4.234, 6.1, 6.225], [9.134, 8.691, 10.198], [3.532, 3.579, 17.21], [3.815, 9.734, 13.117], [2.52, 6.666, 9.91], [3.01, 3.944, 6.755], [10.464, 6.344, 6.904], [6.355, 4.455, 5.54], [4.367, 0.51, 7.318], [9.922, 7.21, 12.346], [0.447, 1.116, 10.423], [6.847, 5.605, 9.397], [2.219, 2.569, 7.067], [7.271, 3.165, 5.955], [0.281, 2.355, 9.402], [4.956, 8.76, 10.608], [9.401, 7.14, 5.898], [5.075, 1.674, 8.221], [7.444, 4.701, 20.804], [9.159, 10.061, 24.261], [3.666, 9.895, 20.528], [0.535, 9.971, 20.483], [5.659, 8.598, 22.868], [9.142, 5.843, 20.604], [2.159, 0.821, 22.681], [2.16, 3.346, 22.87], [7.41, 0.855, 24.637], [7.57, 8.478, 19.208], [9.105, 4.473, 18.92], [9.34, 7.187, 19.083], [7.408, 7.479, 23.158], [3.908, 6.106, 24.629], [9.143, 9.75, 18.876], [3.884, 2.913, 19.153], [2.16, 10.063, 24.262], [3.91, 8.913, 24.689], [9.157, 0.815, 22.678], [5.631, 0.336, 20.588], [5.502, 4.174, 19.386], [2.876, 4.362, 19.992], [7.396, 1.937, 20.959], [7.492, 9.942, 20.744], [7.418, 3.222, 19.328], [3.91, 0.855, 24.633], [2.16, 8.596, 22.87], [0.107, 7.969, 17.002], [5.66, 6.072, 22.676], [2.058, 6.023, 20.635], [3.909, 2.23, 23.162], [9.159, 3.341, 22.873], [5.659, 4.815, 24.258], [7.406, 3.665, 24.688], [3.908, 7.482, 23.159], [0.381, 3.283, 19.293], [7.408, 8.913, 24.684], [3.784, 8.311, 19.128], [3.953, 1.898, 20.984], [0.411, 3.662, 24.688], [7.414, 7.274, 20.996], [5.66, 10.064, 24.261], [9.161, 8.592, 22.87], [0.407, 6.103, 24.638], [9.186, 0.592, 20.502], [3.922, 7.093, 21.04], [9.163, 6.065, 22.677], [2.108, 0.682, 20.596], [2.154, 6.07, 22.679], [3.91, 3.665, 24.687], [6.937, 3.246, 17.276], [0.351, 8.544, 18.941], [0.409, 7.476, 23.163], [1.986, 7.316, 19.095], [5.824, 5.996, 20.376], [2.13, 9.838, 18.216], [0.41, 8.912, 24.689], [7.409, 6.106, 24.629], [5.648, 9.091, 19.38], [2.159, 4.814, 24.261], [7.408, 2.228, 23.163], [0.35, 7.251, 21.066], [0.38, 4.73, 20.68], [0.41, 2.227, 23.162], [5.659, 3.347, 22.867], [9.228, 2.013, 19.042], [5.673, 1.522, 18.932], [2.018, 1.975, 19.025], [5.662, 0.821, 22.68], [9.159, 4.813, 24.261], [0.407, 0.853, 24.633], [4.548, 6.516, 18.785], [3.785, 7.843, 14.49], [0.071, 8.35, 14.799], [3.899, 8.69, 17.035], [5.95, 7.216, 15.819], [3.119, 5.803, 16.08], [2.943, 9.924, 16.856], [4.744, 1.446, 12.327], [8.271, 7.893, 15.398], [6.225, 9.518, 14.967], [1.043, 4.479, 17.645], [6.293, 10.31, 12.713], [0.392, 2.002, 21.038], [5.356, 5.307, 17.074], [9.908, 1.336, 12.963], [6.274, 1.16, 16.539], [6.906, 8.42, 15.826], [9.253, 5.94, 17.08], [7.079, 9.145, 17.188], [2.076, 9.62, 15.63], [7.0, 6.486, 18.587], [7.624, 1.492, 14.433], [3.81, 0.668, 16.75]]}, "structure_after_r2SCAN": {"cell_angstrom": [10.5, 10.5, 30.0], "elements": "O Si O O O O O O O O O O O Si Si Si O O Si Si O O O O Si Si O Si Si O Si O Si O O O O Si O Si Si O O O Si O O O O O Si O O O O O O O Si O Si O Si O O Si Si Si Si O O O O Hf O O O Hf O O O Hf O O Hf O O Hf Hf O O Hf O O O O Hf O O O O Hf Hf O Hf O Hf Hf O Hf O O O Hf O O Hf O O Hf O O O Hf Hf O Hf O O O O Hf Hf O O Hf O O O O O Hf O O Pr Pr O O O P O O O O Pr O Pr O Pr P Pr O O O O O", "tags": "1001100011101111001100100000111001101100011111010110100111100001110011001211212221112211222111111221212222212112122211212211211122122112211122211111111111111111111111", "positions_angstrom": [[7.888, 2.961, 12.201], [8.002, 7.991, 6.197], [7.133, 3.147, 7.568], [8.262, 6.308, 9.458], [2.465, 8.254, 9.546], [8.863, 3.274, 5.66], [6.727, 7.056, 5.81], [1.797, 2.548, 8.647], [8.221, 9.276, 12.605], [1.276, 3.911, 15.049], [6.019, 6.502, 10.468], [3.029, 1.208, 6.733], [0.236, 9.63, 12.094], [8.519, 2.272, 13.538], [-0.025, 4.5, 14.274], [1.962, 4.568, 16.39], [7.755, 9.486, 5.535], [6.931, 1.698, 5.311], [4.945, 7.289, 11.317], [3.285, 0.569, 12.161], [6.109, 5.636, 7.943], [7.339, 0.576, 7.671], [1.113, 6.215, 10.662], [2.779, 5.827, 8.548], [5.842, 5.8, 6.356], [6.678, 1.872, 8.438], [9.803, 2.257, 8.116], [6.895, 0.259, 6.112], [3.599, 9.392, 9.744], [0.324, 4.815, 12.714], [0.651, 6.326, 12.212], [10.271, 7.116, 8.328], [10.006, 3.238, 6.797], [1.845, 1.218, 12.588], [5.277, 7.546, 12.841], [5.298, 10.439, 6.115], [7.071, 4.208, 10.058], [8.108, 3.11, 10.616], [10.113, 4.796, 7.243], [2.876, 5.554, 6.949], [8.895, 7.682, 8.986], [7.382, 1.799, 9.903], [9.229, 3.448, 14.431], [3.042, 0.145, 10.562], [9.393, 8.749, 11.7], [10.005, 5.912, 14.919], [8.03, 8.326, 7.781], [3.573, 6.473, 11.054], [1.516, 6.285, 6.364], [1.553, 7.137, 13.287], [0.416, 0.763, 12.012], [4.183, 9.732, 8.28], [9.708, 3.354, 10.281], [0.881, 2.665, 6.148], [4.234, 6.1, 6.225], [9.132, 8.782, 10.115], [3.185, 3.647, 17.05], [3.605, 9.73, 13.023], [2.454, 6.67, 9.893], [3.01, 3.944, 6.755], [10.464, 6.344, 6.904], [6.355, 4.455, 5.54], [4.367, 0.51, 7.318], [9.763, 7.232, 12.209], [0.34, 1.122, 10.422], [6.815, 5.639, 9.408], [2.219, 2.569, 7.067], [7.271, 3.165, 5.955], [0.262, 2.37, 9.406], [4.871, 8.79, 10.603], [9.401, 7.14, 5.898], [5.075, 1.674, 8.221], [7.07, 4.744, 20.617], [8.771, 10.107, 24.076], [3.269, 9.964, 20.314], [0.168, 10.05, 20.28], [5.271, 8.643, 22.683], [8.762, 5.89, 20.42], [1.771, 0.866, 22.496], [1.772, 3.391, 22.684], [7.022, 0.9, 24.452], [7.203, 8.538, 19.055], [8.74, 4.528, 18.736], [8.971, 7.266, 18.93], [7.02, 7.524, 22.972], [3.519, 6.151, 24.444], [8.767, 9.816, 18.699], [3.513, 2.973, 18.98], [1.772, 10.108, 24.077], [3.522, 8.959, 24.504], [8.769, 0.86, 22.493], [5.258, 0.391, 20.402], [5.125, 4.231, 19.208], [2.499, 4.424, 19.807], [6.995, 1.986, 20.76], [7.127, 9.996, 20.579], [7.048, 3.285, 19.13], [3.521, 0.901, 24.447], [1.771, 8.641, 22.685], [-0.233, 7.983, 16.855], [5.272, 6.117, 22.491], [1.685, 6.086, 20.453], [3.521, 2.276, 22.977], [8.771, 3.386, 22.688], [5.271, 4.86, 24.073], [7.018, 3.71, 24.502], [3.52, 7.527, 22.974], [0.014, 3.349, 19.105], [7.02, 8.958, 24.499], [3.426, 8.373, 18.929], [3.577, 1.957, 20.802], [0.022, 3.708, 24.502], [7.028, 7.317, 20.814], [5.272, 10.109, 24.076], [8.773, 8.638, 22.684], [0.018, 6.149, 24.452], [8.811, 0.653, 20.31], [3.541, 7.152, 20.862], [8.774, 6.11, 22.492], [1.731, 0.756, 20.417], [1.765, 6.115, 22.494], [3.522, 3.71, 24.502], [6.534, 3.343, 17.085], [-0.014, 8.608, 18.747], [0.021, 7.521, 22.978], [1.624, 7.405, 18.938], [5.442, 6.044, 20.201], [1.758, 9.903, 17.948], [0.022, 8.957, 24.504], [7.02, 6.152, 24.444], [5.281, 9.136, 19.244], [1.771, 4.859, 24.076], [7.02, 2.273, 22.978], [-0.028, 7.3, 20.892], [0.008, 4.792, 20.491], [0.022, 2.272, 22.976], [5.271, 3.393, 22.682], [8.854, 2.073, 18.857], [5.289, 1.551, 18.72], [1.646, 2.038, 18.836], [5.274, 0.867, 22.495], [8.771, 4.858, 24.076], [0.019, 0.898, 24.448], [4.192, 6.586, 18.621], [3.515, 7.845, 14.409], [-0.23, 8.314, 14.62], [3.573, 8.751, 16.83], [5.621, 7.24, 15.707], [2.806, 5.892, 15.947], [2.587, 9.958, 16.612], [4.621, 1.434, 12.271], [7.944, 7.937, 15.323], [5.896, 9.543, 14.86], [0.693, 4.587, 17.477], [6.07, 10.17, 12.634], [0.009, 2.074, 20.852], [5.013, 5.324, 16.939], [9.753, 1.358, 12.956], [5.865, 1.189, 16.348], [6.569, 8.449, 15.722], [8.895, 6.025, 16.936], [6.696, 9.211, 17.067], [1.75, 9.578, 15.383], [6.656, 6.513, 18.392], [7.377, 1.449, 14.325], [3.444, 0.704, 16.459]]}, "notes_on_the_results": {"known_limit": "Where our DFT code holds a lanthanide's 4f shell in the core, it uses pslibrary's PAW files with an added f projector. That projector was set by agreement with VASP, so a repeat in VASP isn't wholly independent. "}, "run_times": ["melt and quench of 2 cells with the learned potential PET-MAD, 64 runs (166 atoms): 2,110 to 5,185 s each on 4 vCPUs (AMD EPYC, Intel Xeon).", "r²SCAN relaxation in our DFT code, 127 runs (166 atoms): 153 to 1,042 s each on 16 vCPUs (AMD EPYC, Intel Xeon).", "HSE06 single point in our DFT code, 4 runs (166 atoms): 473 to 722 s each on 16 vCPUs (AMD EPYC)."]}